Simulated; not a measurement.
{"formula": "NaF", "space_group": "Fm-3m", "property": "the elastic constants, and the bulk, shear and Young's moduli", "method": {"name": "small strains, starting from the crystal as relaxed in rVV10", "program": "VASP 6.6.1", "run_in": "rVV10", "as_run": ["VASP strained the relaxed crystal, in rVV10."], "in_general": "The cell is strained slightly along each independent direction, its atoms are relaxed, and the elastic constants are read from the stresses, in the ground state's own method and magnetic order. The moduli are Hill's means for a dense polycrystal at 0 K. They say how a perfect crystal gives at first, and nothing of when it yields or breaks. Our DFT code, VASP or ABINIT gives the forces and stresses, and our own scripts fit the constants to them. Outside our DFT code they also relax the atoms, and they correct VASP's stress for its cutoff."}, "notes": ["VASP strained the relaxed crystal, in rVV10."], "structure": {"cell": {"a": 4.634}, "sites": [["Na", "4a", 0, 0, 0], ["F", "4b", 0.5, 0.5, 0.5]], "relaxed_in": "rVV10", "starting_structure": "a measured one from the Crystallography Open Database"}, "values": {"bulk_modulus_in_GPa": 52, "shear_modulus_in_GPa": 33, "Young's_modulus_in_GPa": 83}, "notes_on_the_results": {"notes": ["Elastic constants in GPa (atoms relaxed under strains of about 1%): C₁₁ = 113, C₁₂ = 22.0, C₄₄ = 27.2.", "A polycrystal, by Hill's mean: bulk modulus 52.4 GPa, shear modulus 33.5 GPa, Young's modulus 82.8 GPa, Poisson's ratio 0.24."]}, "run_times": {"this_calculation": ["The learned potential PET-OMat, finite-difference Hessian to precondition DFT's relaxation, 2 runs (2 atoms): 1 s each on 4 vCPUs (AMD EPYC).", "VASP, rVV10 relaxation in a fixed cell for the elastic constants, 2 runs (2 atoms, 9×9×9 k-mesh, 1 step): 11 to 14 s each on 16 vCPUs (AMD EPYC).", "Together these used 6.8 vCPU-minutes."]}}